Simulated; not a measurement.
{"formula": "ErYO2Te", "space_group": "P2_1/m", "property": "orbital make-up of the electronic states", "method": {"name": "r²SCAN, with Löwdin's projections of the states", "program": "our DFT code", "known_error": "In our tests on 61 crystals, our DFT code and VASP agreed within 0.05 eV on a centre and 1 point on a share nine times in ten, but another choice of orbitals often changes a share by 10 to 60% of itself, and typically moves a centre by 0.1 eV, or by 0.3 for an early metal's d and 0.7 for a metal's p."}, "notes": ["Our DFT code projects the states on free atoms' orbitals, made orthogonal by Löwdin's method, and our own script averages over energy, so counts and shares are approximate.", "A shell's centre is the mean energy of the middle 80% of its filled states, over all its element's atoms, and its marks are the means around their 10% and 90% points. Its count includes its share of the bonds, so a formally empty shell has one too.", "What a shell has below the lowest energy that is counted, as in the 2s bands of N, O and F, is left out, so its count can be short.", "Energies are from the valence-band top, and states are counted down to −12 eV, or −17 for Te 5s. A shell may have gaps between its marks, so its centre is a mean and needn't be a level. Weight in a distant band can pull a mark far out, and the centre too.", "The shares of the highest filled and the lowest empty state are means over any states that are degenerate with them. Those within 0.3 eV can differ, since a flatter band nearby can outweigh that state.", "The rest of the states lies in shells that aren't named, such as most elements' outer s, or in no orbital, as between the atoms. Most metals' empty p shells aren't projected on, so their neighbours' counts and shares take in part of that weight.", "The d shells of Er and Y are wide enough to take in part of the neighbours' states, so their weight in the filled states can be too high.", "These states are calculated without spin–orbit coupling, which would split Te 5p.", "The remaining notes are on the crystal's structure and ground state.", "Er is calculated as trivalent, with its 4f electrons held in the core, so their moment and levels are left out. Its PAW file is pslibrary's, regenerated with an added f projector that was set by agreement with VASP.", "The gap in r²SCAN is usually too narrow, but the 4f levels that are left out, above all Pr's and Tb's, can really lie inside a wide gap, and make the real one narrower still.", "The ground state's values with spin–orbit coupling are our DFT code's without it, plus the changes that VASP finds in r²SCAN, since our DFT code can't add it with our PAW files that hold 4f electrons in the core."], "structure": {"cell": {"a": 6.731, "b": 4.039, "c": 7.671, "beta": 106.59}, "sites": [["Er", "2e", 0.1595, 0.25, 0.4115], ["Y", "2e", 0.1684, 0.25, 0.922], ["O", "2e", 0.9812, 0.25, 0.1242], ["O", "2e", 0.9911, 0.25, 0.619], ["Te", "2e", 0.5469, 0.25, 0.7575]], "relaxed_in": "r²SCAN", "starting_structure": "a calculated one from the Alexandria database"}, "values": {"filled_shells": {"Er 5d": {"electrons_per_atom": 1.4, "centre_eV": -4.1, "lower_mark_eV": -6.8, "upper_mark_eV": -1.7}, "Y 4d": {"electrons_per_atom": 1.4, "centre_eV": -4.09, "lower_mark_eV": -6.9, "upper_mark_eV": -1.6}, "O 2p": {"electrons_per_atom": 4.9, "centre_eV": -4.2, "lower_mark_eV": -5.2, "upper_mark_eV": -2.8}, "Te 5s": {"electrons_per_atom": 1.7, "centre_eV": -10.51, "lower_mark_eV": -10.8, "upper_mark_eV": -9.8}, "Te 5p": {"electrons_per_atom": 4.8, "centre_eV": -1.94, "lower_mark_eV": -3.5, "upper_mark_eV": -0.8}}, "shares_within_0.3_eV_of_the_valence_band_top_percent": {"Te 5p": 83, "Y 4d": 7, "Er 5d": 5, "O 2p": 4, "the rest": 1}, "shares_within_0.3_eV_of_the_conduction_band_bottom_percent": {"Y 4d": 51, "Er 5d": 22, "O 2p": 6, "Te 5p": 1, "the rest": 19}, "shares_of_the_highest_filled_state_percent": {"Te 5p": 84, "Y 4d": 6, "Er 5d": 5, "O 2p": 4, "the rest": 1}, "shares_of_the_lowest_empty_state_percent": {"Y 4d": 58, "Er 5d": 18, "O 2p": 4, "the rest": 19}}, "ground_state": {"method": "r²SCAN", "program": "our DFT code", "energy_above_hull_meV_per_atom": 0, "magnetic_order_without_4f_moments": "none"}, "repeats": [{"of": "the analysis of the shells", "report": ["Our own script projected VASP's r²SCAN states of our DFT code's structure on free atoms' orbitals, made orthogonal by Löwdin's method, so counts and shares are approximate.", "Filled states per atom, of the shells that this analysis covers, with their centre, and in brackets their mean energies around the 10% and the 90% mark: Er 5d, 1.5 electrons at −4.11 eV (−6.99 to −1.70); Y 4d, 1.4 electrons at −4.07 eV (−6.88 to −1.60); O 2p, 4.8 electrons at −4.20 eV (−5.24 to −2.76); Te 5s, 1.7 electrons at −10.50 eV (−10.83 to −9.74); Te 5p, 4.7 electrons at −1.94 eV (−3.51 to −0.79).", "Energies are from the valence-band top, and states are counted down to −12 eV, or −17 for Te 5s. A shell may have gaps between its marks, and a little weight in a distant band can pull either one far out. The d shells of Er and Y are wide enough to take in part of their neighbours' states, so their counts can be too high."]}, {"of": "the analysis of the band edges", "report": ["Our own script projected VASP's r²SCAN states of our DFT code's structure on free atoms' orbitals, made orthogonal by Löwdin's method, so counts and shares are approximate.", "States within 0.3 eV of the valence-band top: 83% Te 5p, 7% Y 4d, 5% Er 5d and 4% O 2p. The highest filled state itself is 84% Te 5p, 6% Y 4d, 5% Er 5d and 4% O 2p. The d shells of Er and Y are wide enough to take in part of their neighbours' states, so their shares can be too high.", "States within 0.3 eV of the conduction-band bottom: 51% Y 4d, 22% Er 5d, 6% O 2p, 1% Te 5p and 20% in other orbitals. The lowest empty state itself is 58% Y 4d, 18% Er 5d, 4% O 2p and 19% in other orbitals.", "The analysis covers only Er 5d, Y 4d, O 2p, Te 5s and Te 5p, so any other shell, such as the s of Er and Y, counts among the other orbitals, however large its part."]}], "run_times": {"this_property": ["Our DFT code, r²SCAN single point with density of states (10 atoms, 96 k-points, 1,008-point k-mesh for the density of states): 32 s on 16 vCPUs (Intel Xeon)."]}}